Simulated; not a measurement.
{"formula": "C13H13N3O6", "space_group": "P-1", "property": "relaxed structure and formation energy", "method": {"name": "r²SCAN+rVV10", "program": "dft", "known_error": "On molecular and organic crystals with hydrogen in our tests, none with a Hubbard U, it put 14 formation energies 0.1 eV per atom below their measured enthalpies, and made volumes 5% too small, on average. Its competing phases and elements may have used any of our builds. Put on one zero, their energies agreed within 0.13 meV per atom in nine of ten, but about one magnetic run in fifty ended in another state."}, "notes": ["The hull is built from a list of measured and predicted phases of these elements, in the same method. Most of those were relaxed by a learned potential and then loosely by DFT, which in a few left the potential's cell as it was.", "The formation energy leaves out zero-point energy, which matters with so much hydrogen, and in our tests those of compounds rich in N–H bonds lay 0.06 to 0.19 eV per atom below their measured enthalpies.", "The cohesive energy is relative to free atoms, and not to free molecules.", "An organic compound can lie far above the hull and still keep, since its bonds change only over high barriers.", "The groups are judged by their atoms' distances, and leave out bonds to metals.", "A label such as C1 counts that element's sites, in the structure's order.", "The formation energy is relative to graphite, H₂ molecules, O₂ molecules and N₂ molecules.", "Our list of phases has no other structure of this formula, so none was compared.", "In a crystal of molecules, the gap in r²SCAN+rVV10 was typically 35 to 45% narrower than by G₀W₀ in our tests."], "values": {"formation_energy_eV_per_atom": -0.216, "energy_above_hull_meV_per_atom": 383, "cohesive_energy_eV_per_atom": 4.85, "band_gap_eV": 2.67, "gap_is_direct": false, "least_direct_gap_eV": 2.71, "density_g_per_cm3": 1.61, "volume_Å3_per_atom": 9.03, "magnetic_order": "none", "covalent_groups_of_non_metals_per_formula_unit": {"C13H13N3O6": 1}, "dimensions_of_bonding": 0, "is_polar": false, "nearest_neighbours_Å": {"H–N": 1.03, "C–H": 1.08, "C–O": 1.22, "O–N": 1.22, "C–C": 1.38}, "neighbours": {"C1, C3 and C7": "1 H at 1.08 Å and 2 C at 1.38 to 1.40 Å (C–C–C 118 to 123°)", "C2": "3 H at 1.09 Å and 1 C at 1.52 Å", "C4 and C9": "2 C at 1.38 to 1.41 Å and 1 N at 1.46 to 1.47 Å", "C5, C11 and C13": "2 H at 1.09 Å (106 to 108° apart) and 2 C at 1.49 to 1.56 Å (C–C–C 111 to 116°)", "C6": "3 C (1 at 1.40, 1 at 1.41 and 1 at 1.52 Å)", "C8": "4 C (2 at 1.52, 1 at 1.55 and 1 at 1.56 Å)", "C10 and C12": "1 O at 1.22 Å, 1 N at 1.38 Å and 1 C at 1.49 to 1.52 Å", "H1, H2, H3, H4, H5, H6, H7, H8, H9, H10, H11 and H13": "1 C at 1.08 to 1.09 Å", "H12": "1 N at 1.03 Å, facing 1 O at 1.86 Å (N–H···O 170°)", "O1, O2, O5 and O6": "1 N at 1.22 to 1.23 Å", "O3 and O4": "1 C at 1.22 Å", "N1 and N2": "2 O at 1.22 to 1.23 Å (125° apart) and 1 C at 1.46 to 1.47 Å", "N3": "1 H at 1.03 Å and 2 C at 1.38 Å (C–N–C 127°)"}, "lowest_mixture_of_other_formulas": [{"formula": "(NH4)4(CO3)(HCO3)2·H2O", "space_group": "Fmm2", "share_of_atoms": 0.529, "formation_energy_eV_per_atom": -0.915, "structure_is_from": "the Materials Project"}, {"formula": "C", "share_of_atoms": 0.314}, {"formula": "NH4CH2O2N", "space_group": "Ibam", "share_of_atoms": 0.157, "formation_energy_eV_per_atom": -0.731, "structure_is_from": "the Materials Project"}], "energy_above_that_mixture_meV_per_atom": 383}, "structure": {"cell": {"a": 8.414, "b": 8.625, "c": 10.284, "alpha": 113.36, "beta": 110.14, "gamma": 91.18}, "sites": [["C", "2i", 0.0068, 0.411, 0.1144], ["C", "2i", 0.0161, 0.7539, 0.57], ["C", "2i", 0.051, 0.4644, 0.7867], ["C", "2i", 0.0884, 0.7542, 0.9679], ["C", "2i", 0.1198, 0.1991, 0.5433], ["C", "2i", 0.2037, 0.4979, 0.7686], ["C", "2i", 0.2315, 0.7992, 0.9448], ["C", "2i", 0.269, 0.3482, 0.6737], ["C", "2i", 0.2883, 0.6702, 0.8488], ["C", "2i", 0.3654, 0.4011, 0.5929], ["C", "2i", 0.3857, 0.2798, 0.7843], ["C", "2i", 0.4222, 0.7842, 0.3623], ["C", "2i", 0.4797, 0.1479, 0.7064], ["H", "2i", 0.0257, 0.6633, 0.2771], ["H", "2i", 0.0396, 0.2896, 0.3664], ["H", "2i", 0.0616, 0.1434, 0.5989], ["H", "2i", 0.0799, 0.6542, 0.5152], ["H", "2i", 0.1145, 0.8676, 0.6534], ["H", "2i", 0.1237, 0.4407, 0.1004], ["H", "2i", 0.1775, 0.0986, 0.4803], ["H", "2i", 0.3005, 0.9304, 1.0037], ["H", "2i", 0.3059, 0.2232, 0.8241], ["H", "2i", 0.3888, 0.0324, 0.6141], ["H", "2i", 0.4302, 0.8946, 0.2153], ["H", "2i", 0.431, 0.6279, 0.4726], ["H", "2i", 0.4793, 0.3872, 0.8843], ["O", "2i", 0.0831, 0.158, 0.8932], ["O", "2i", 0.133, 0.0272, 0.1572], ["O", "2i", 0.2849, 0.8224, 0.3681], ["O", "2i", 0.3199, 0.5035, 0.5385], ["O", "2i", 0.4386, 0.3591, 0.1489], ["O", "2i", 0.4638, 0.8657, 0.8343], ["N", "2i", 0.042, 0.8843, 0.0853], ["N", "2i", 0.4493, 0.729, 0.8427], ["N", "2i", 0.5032, 0.3246, 0.5755]], "relaxed_in": "r²SCAN+rVV10", "before_relaxation": {"source": "a measured one from the Crystallography Open Database", "space_group": "P-1", "cell": {"a": 8.563, "b": 8.874, "c": 10.594, "alpha": 114.48, "beta": 108.83, "gamma": 92.23}, "sites": [["C", "2i", 0.0034, 0.4116, 0.1161], ["C", "2i", 0.0113, 0.7504, 0.566], ["C", "2i", 0.0528, 0.4674, 0.786], ["C", "2i", 0.0902, 0.7509, 0.9663], ["C", "2i", 0.1204, 0.2067, 0.543], ["C", "2i", 0.202, 0.5017, 0.767], ["C", "2i", 0.2317, 0.7963, 0.9456], ["C", "2i", 0.2655, 0.3539, 0.6719], ["C", "2i", 0.2855, 0.6712, 0.8487], ["C", "2i", 0.3652, 0.4064, 0.5954], ["C", "2i", 0.3772, 0.2885, 0.7781], ["C", "2i", 0.4309, 0.7739, 0.364], ["C", "2i", 0.471, 0.1605, 0.7032], ["H", "2i", 0.0115, 0.6419, 0.2699], ["H", "2i", 0.042, 0.294, 0.3862], ["H", "2i", 0.0633, 0.1582, 0.5871], ["H", "2i", 0.0651, 0.6674, 0.5129], ["H", "2i", 0.0939, 0.8506, 0.6401], ["H", "2i", 0.1029, 0.4392, 0.1057], ["H", "2i", 0.17, 0.1198, 0.4865], ["H", "2i", 0.2894, 0.908, 0.9955], ["H", "2i", 0.3069, 0.2368, 0.811], ["H", "2i", 0.3908, 0.0581, 0.6255], ["H", "2i", 0.4527, 0.8681, 0.2237], ["H", "2i", 0.454, 0.6455, 0.4741], ["H", "2i", 0.4579, 0.3834, 0.8657], ["O", "2i", 0.0812, 0.1652, 0.8984], ["O", "2i", 0.13, 0.02, 0.1531], ["O", "2i", 0.2991, 0.813, 0.3729], ["O", "2i", 0.324, 0.5057, 0.5445], ["O", "2i", 0.4424, 0.3477, 0.1425], ["O", "2i", 0.4568, 0.863, 0.8306], ["N", "2i", 0.0426, 0.8779, 0.0819], ["N", "2i", 0.445, 0.7323, 0.8438], ["N", "2i", 0.4996, 0.3321, 0.5786]]}}, "measured": ["Measured at 293 K: a = 8.563 Å, b = 8.874 Å, c = 10.594 Å, α = 114.48°, β = 108.83° and γ = 92.23° (Danilovski et al., Acta Crystallographica C, 1999; COD 2008797). The relaxed volume is 6.9% smaller. In the measured cell, the relaxed fractional coordinates put every atom but H within 0.16 Å of its measured place, and every H within 0.34 Å. A measured place of H is often rough, above all where it was found with X-rays, which hardly see H and put it too near the atom that it is bonded to."], "notes_on_the_results": {"notes": ["DFT reaches this structure both by itself and after a learned potential has taken the relaxation's first steps. No distortion of lower symmetry was looked for, except any that an order of spins or orbitals brings, so the crystal may be unstable against one.", "Its volume ends 7% smaller than in the measured structure from which it began. The calculation leaves out thermal and zero-point expansion.", "The strongest bonds, judged by their lengths, form separate C₁₃H₁₃O₆N₃ groups, and the shortest contact between those is H–O at 1.86 Å. Between atoms other than H it is O–N at 2.83 Å.", "No moments survive from a start with parallel spins.", "The band gap is indirect, from a point near k = (0.39, −0.21, 0.17) to the zone-boundary point k = (0, 0.5, −0.5). The least direct gap lies at the zone-boundary point k = (0, 0.5, −0.5). Here k is in the reciprocal axes of the conventional cell."]}, "run_times": {"relaxation_and_ground_state": ["The learned potential PET-MAD, first guess at the structure, which DFT may not use (70 atoms): 33 s on 4 vCPUs (Intel Xeon).", "r²SCAN+rVV10 single point, 2 runs (70 atoms, 18 k-points, spin-polarised): 16 s each on 16 vCPUs (AMD EPYC).", "r²SCAN+rVV10 relaxation, 4 runs (70 atoms): from 19 s (12 k-points, 7 steps) to 44 s (18 k-points, 14 steps) on 16 vCPUs (AMD EPYC), summing to 2.1 min.", "r²SCAN+rVV10 single point with band energies, 2 runs (70 atoms, 3×3×3 k-mesh): 18 s (bands at 22 k-points) and 35 s (bands at 77 k-points) on 16 vCPUs (AMD EPYC).", "Together these used 59 vCPU-minutes."]}}